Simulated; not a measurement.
{"formula": "CePO4", "space_group": "P2_1/c", "property": "effective masses", "method": {"name": "r²SCAN+U without spin–orbit coupling or phonons, as the bare bands' conductivity masses, averaged over each edge's carriers at 300 K", "program": "The DFT code and BoltzTraP2 26.3.1"}, "notes": ["A carrier's mass is the harmonic mean over directions.", "The distance to the next band is the least at one k-point, among the states within 0.1 eV of the edge.", "A density-of-states mass is that of one band with both spins which would hold as many carriers.", "The moments are held in their order, which a real crystal may have lost at 300 K. Another order, even of nearly the same energy, can halve or double a heavy mass.", "Values are capped at 50 mₑ. A heavier mass is only rough, and the interpolation's noise can make it far too light.", "These masses can depend strongly on the U, and with the same U two codes differed by a quarter in one of our tests. Real carriers in such a crystal may hop as small polarons, which are left out.", "Coordinates of k are in the reciprocal axes of the conventional cell.", "The remaining notes are on the crystal's structure and ground state.", "In our tests on UO₂, CeO₂ and CeF₃, the gap in r²SCAN+U was about 1 to 3 eV too narrow (against the measured gaps in Chen and Kaltsoyannis, J. Phys. Chem. C 126, 11426, 2022; Lukens et al., Chemical Science, 2023; and Itoh et al., Journal of Luminescence, 2009).", "r²SCAN+U can choose the wrong magnetic order, or give one to a crystal that really has none."], "caution": "Some of these results are doubtful; see the notes after them.", "values": {"electron_mass_mₑ": 29, "electron_masses_by_direction_mₑ": {"along b": 25, "at 6° from a": 25, "at 6° from the normal to the ab plane": 45}, "electron_density_of_states_mass_mₑ": 11, "effective_density_of_conduction_states_at_300_K_per_cm3": 8.7e+20, "conduction_bottom_at": "zone-boundary point k = (0.5, 0, 0)", "distance_to_the_next_conduction_band_of_its_spin_eV": 0.0, "distance_to_the_conduction_bottom_of_the_other_spin_eV": 0.87, "hole_mass_mₑ": "over 50", "hole_masses_by_direction_mₑ": {"along b": "over 50", "at 11° from a": "over 50", "at 11° from the normal to the ab plane": "over 50"}, "hole_density_of_states_mass_mₑ": 38, "effective_density_of_valence_states_at_300_K_per_cm3": 5.8e+21, "valence_top_at": "near k = (0.5, 0.35, 0)", "distance_to_the_next_valence_band_of_its_spin_eV": 0.0, "distance_to_the_valence_top_of_the_other_spin_eV": 2.43}, "structure": {"cell": {"a": 6.478, "b": 7.049, "c": 8.223, "beta": 126.26}, "sites": [["Ce", "4e", 0.1841, 0.1594, 0.2846], ["P", "4e", 0.3069, 0.6632, 0.1946], ["O", "4e", 0.1158, 0.6691, 0.6174], ["O", "4e", 0.1926, 0.5065, 0.2495], ["O", "4e", 0.3318, 0.6058, 0.0261], ["O", "4e", 0.4186, 0.2141, 0.1284]], "relaxed_in": "r²SCAN+U (U = 1 eV on Ce)", "starting_structure": "a measured one from the Crystallography Open Database"}, "ground_state": {"method": "r²SCAN+U", "program": "dft", "energy_above_hull_meV_per_atom": 0, "magnetic_order": "ferromagnetic", "kind_of_order_is_decided_in_this_method": false}, "notes_on_the_results": {"notes": ["The valence band comes within 0.02 eV of its top at the zone-boundary point k = (0.5, 0, 0) too.", "Holes, whose edge lies at a point near k = (0.5, 0.35, 0): 210 mₑ along b, 240 at 11° from a and 610 at 11° from the normal to the ab plane, with a harmonic mean of 290. Their band comes within 0.02 eV of that edge at the zone-boundary point k = (0.5, 0, 0), where the gap counts as direct. Their density-of-states mass, that of one band with both spins which would hold as many carriers as all their valleys do, is 37.6 mₑ. At the edge's own wavevector, the next band of its spin lies 0.01 eV lower. Among the states within 0.1 eV of the edge, that vertical distance falls to zero. The other spin's edge lies about 2.43 eV lower.", "The gap of these bands, 1.93 eV, is well under HSE06's, 4.64, so their edges may be other states than the real ones, or have other shapes.", "The conduction band may be cerium's 4f, which r²SCAN misplaces.", "The remaining notes are on the crystal's structure and ground state.", "One compound that might be among its lowest competing phases, Ce₁₆O₂₇ (from the Materials Project, space group P1, with 86 atoms in its primitive cell), went uncalculated, so the energy above the hull may be too low.", "The magnetic order is undecided, since the lowest states are too close to rank with confidence.", "The gap depends on the order: in r²SCAN+U and on the same k-points, another state, with opposed spins and no net moment, has a gap that is 0.07 eV wider."], "on_the_method": {"known_error": "We have no test on magnets or on bands as narrow as its electrons' and holes', whose masses depend strongly on the functional and the U, and whose real carriers often hop as small polarons."}}, "run_times": {"this_property": ["r²SCAN+U single point with band energies, 5 runs (24 atoms, 126 k-points, spin-polarised): from 60 s (bands at 62 k-points) to 3.1 min (bands at 320 k-points) on 16 vCPUs (AMD EPYC), summing to 9.1 min.", "BoltzTraP2, band interpolation and Boltzmann transport (24 atoms, 16 bands, 112 irreducible k-points): 5 s on 4 vCPUs (AMD EPYC).", "Together these used 2.4 vCPU-hours."]}}